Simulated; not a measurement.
{"formula": "YMn2GeSi", "space_group": "I4mm", "property": "relaxed structure and formation energy", "method": {"name": "r²SCAN", "program": "dft", "known_error": "On magnetic metals in our tests, it missed measured formation enthalpies by 0.08 eV per atom and volumes by 2% on average. Its competing phases and elements may have used any of our builds. Put on one zero, their energies agreed within 0.13 meV per atom in nine of ten, but about one magnetic run in fifty ended in another state."}, "notes": ["A learned potential took the relaxation's first steps, and DFT finished it. No distortion of lower symmetry was looked for, except any that an order of spins or orbitals brings, so the crystal may be unstable against one.", "The hull is built from a list of measured and predicted phases of these elements, in the same method. Most of those were relaxed by a learned potential and then loosely by DFT, which in a few left the potential's cell as it was.", "In our tests the cohesive energies of 22 transition metals missed by 0.4 eV per atom on average, and a compound carries its elements' errors in proportion.", "The states at the Fermi level are averaged over about 0.1 eV.", "Our list of phases has no other structure of this formula, so none was compared.", "The relaxed crystal is itself among the listed phases, one from the Materials Project.", "r²SCAN can give a metal moments that are too large, or that the real one lacks, and can choose the wrong order.", "r²SCAN's large moments on Mn made several metals' volumes over 5% too large in our tests."], "structure": {"cell": {"a": 4.053, "c": 10.594}, "sites": [["Y", "2a", 0, 0, 0], ["Mn", "4b", 0, 0.5, 0.245], ["Ge", "2a", 0, 0, 0.3844], ["Si", "2a", 0, 0, 0.6152]], "relaxed_in": "r²SCAN", "before_relaxation": {"source": "a calculated one from the Materials Project", "space_group": "I4mm", "cell": {"a": 3.907, "c": 10.651}, "sites": [["Y", "2a", 0, 0, 0], ["Mn", "4b", 0, 0.5, 0.2436], ["Ge", "2a", 0, 0, 0.3811], ["Si", "2a", 0, 0, 0.6199]]}}, "values": {"formation_energy_eV_per_atom": -0.605, "energy_above_hull_meV_per_atom": 4, "cohesive_energy_eV_per_atom": 4.43, "band_gap_eV": 0.0, "states_at_fermi_level_per_eV_per_atom": 0.69, "unenhanced_sommerfeld_coefficient_mJ_per_K2_per_mol_of_atoms": 1.62, "density_g_per_cm3": 5.72, "volume_Å3_per_atom": 17.4, "magnetic_order": "antiferromagnetic", "kind_of_order_is_decided_in_this_method": true, "net_moment_μB_per_formula_unit": 0.0, "dimensions_of_bonding": 3, "is_polar": true, "nearest_neighbours_Å": {"Ge–Si": 2.45, "Mn–Si": 2.45, "Y–Si": 3.11}, "neighbours": {"Y": "4 Si at 3.11 Å, 4 Ge at 3.12 Å and 8 Mn (4 at 3.29 and 4 at 3.38 Å)", "Mn": "2 Si at 2.45 Å, 2 Ge at 2.51 Å, 4 Mn at 2.87 Å and 4 Y (2 at 3.29 and 2 at 3.38 Å)", "Ge": "1 Si at 2.45 Å, 4 Mn at 2.51 Å and 4 Y at 3.12 Å", "Si": "1 Ge at 2.45 Å, 4 Mn at 2.45 Å and 4 Y at 3.11 Å"}, "lowest_mixture_of_other_formulas": [{"formula": "YMn2Ge2", "space_group": "I4/mmm", "share_of_atoms": 0.5, "formation_energy_eV_per_atom": -0.588, "structure_is_from": "the Materials Project"}, {"formula": "YMn2Si2", "space_group": "I4/mmm", "share_of_atoms": 0.5, "formation_energy_eV_per_atom": -0.631, "structure_is_from": "the Materials Project"}], "energy_above_that_mixture_meV_per_atom": 4}, "notes_on_the_results": {"notes": ["The formation energy is relative to hcp Y (ferromagnetic in r²SCAN, unlike the real metal; the moments lower that metal by about 40 meV per Y atom), antiferromagnetic δ-Mn (lower in r²SCAN than its usual form), diamond Ge and diamond Si."]}, "run_times": {"relaxation_and_ground_state": ["r²SCAN single point, 2 runs (5 atoms, spin-polarised): 10 s (147 k-points) and 28 s (1,125 k-points) on 4 vCPUs (Intel Xeon).", "r²SCAN relaxation (5 atoms, 512 k-points, spin-polarised, 6 steps): 14 s on 4 vCPUs (AMD EPYC 9R45).", "r²SCAN single point, 23 runs: from 7 s (5 atoms, 400 k-points, light settings) to 26 s (10 atoms, 200 k-points, spin-polarised, light settings) on 4 vCPUs (AMD EPYC), summing to 5.9 min.", "r²SCAN single point, 4 runs (spin-polarised): from 14 s (5 atoms, 1,600 k-points) to 92 s (20 atoms, 400 k-points) on 16 vCPUs (AMD EPYC), summing to 2.7 min.", "r²SCAN relaxation, 5 runs (spin-polarised): from 11 s (5 atoms, 972 k-points, 4 steps) to 73 s (20 atoms, 120 k-points, 7 steps) on 16 vCPUs (AMD EPYC), summing to 3.0 min.", "r²SCAN single point with band energies (5 atoms, 1,600 k-points, bands at 363 k-points, spin-polarised): 24 s on 16 vCPUs (AMD EPYC).", "Together these used 2.1 vCPU-hours."]}}